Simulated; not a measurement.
{"formula": "Sc6Sb2As3Te", "space_group": "C2/m", "property": "relaxed structure and formation energy", "method": {"name": "r²SCAN", "program": "dft", "known_error": "On compounds other than oxides and halides in our tests, it missed measured formation enthalpies by 0.06 eV per atom and volumes by 1.6% on average. Its competing phases and elements may have used any of our builds. Put on one zero, their energies agreed within 0.13 meV per atom in nine of ten, but about one magnetic run in fifty ended in another state."}, "notes": ["A learned potential took the relaxation's first steps, and DFT finished it. No distortion of lower symmetry was looked for, except any that an order of spins or orbitals brings, so the crystal may be unstable against one.", "The values with spin–orbit coupling rest on a further run, with no atom moved. All the others leave it out.", "The hull is built from a list of measured and predicted phases of these elements, in the same method. Most of those were relaxed by a learned potential and then loosely by DFT, which in a few left the potential's cell as it was.", "In our tests the cohesive energies of 22 transition metals missed by 0.4 eV per atom on average, and a compound carries its elements' errors in proportion.", "The states at the Fermi level are averaged over about 0.1 eV.", "A label such as Sc1 counts that element's sites, in the structure's order.", "Our list of phases has no other structure of this formula, so none was compared."], "structure": {"cell": {"a": 17.551, "b": 3.993, "c": 8.067, "beta": 103.99}, "sites": [["Sc", "4i", 0.1625, 0, 0.0948], ["Sc", "4i", 0.174, 0, 0.5737], ["Sc", "4i", 0.4955, 0, 0.7689], ["Sb", "4i", 0.3337, 0, 0.1674], ["As", "2a", 0, 0, 0], ["As", "4i", 0.3346, 0, 0.6663], ["Te", "2c", 0, 0, 0.5]], "relaxed_in": "r²SCAN", "before_relaxation": {"source": "a calculated one from the Alexandria database", "space_group": "C2/m", "cell": {"a": 17.562, "b": 3.999, "c": 8.087, "beta": 104.02}, "sites": [["Sc", "4i", 0.1621, 0, 0.0953], ["Sc", "4i", 0.1736, 0, 0.5728], ["Sc", "4i", 0.4955, 0, 0.7687], ["Sb", "4i", 0.3334, 0, 0.167], ["As", "2a", 0, 0, 0], ["As", "4i", 0.3344, 0, 0.6663], ["Te", "2c", 0, 0, 0.5]]}}, "values": {"formation_energy_eV_per_atom": -1.406, "energy_above_hull_meV_per_atom": 21, "cohesive_energy_eV_per_atom": 4.75, "band_gap_eV": 0.0, "states_at_fermi_level_per_eV_per_atom": 0.23, "unenhanced_sommerfeld_coefficient_mJ_per_K2_per_mol_of_atoms": 0.55, "density_g_per_cm3": 5.24, "volume_Å3_per_atom": 22.86, "magnetic_order": "none", "formation_energy_with_spin_orbit_eV_per_atom": -1.405, "band_gap_with_spin_orbit_eV": 0.0, "states_at_fermi_level_with_spin_orbit_per_eV_per_atom": 0.24, "dimensions_of_bonding": 3, "is_polar": false, "nearest_neighbours_Å": {"Sc–As": 2.72, "Sc–Sb": 2.92, "Sc–Te": 2.96}, "neighbours": {"Sc1": "3 As at 2.77 Å and 3 Sb at 2.92 Å", "Sc2": "3 As (1 at 2.74 and 2 at 2.76 Å), 2 Sb at 2.92 Å and 1 Te at 2.97 Å [ScAs₃Te, with angles of 89, 93, 94 and 176°]", "Sc3": "3 As (2 at 2.72 and 1 at 2.74 Å), 1 Sb at 2.92 Å, 2 Te at 2.96 Å and 3 Sc (1 at 3.69 and 2 at 3.79 Å)", "Sb": "6 Sc at 2.92 Å [octahedron, angles 85 to 96°]", "As1 and As2": "6 Sc at 2.72 to 2.77 Å [AsSc₆ octahedron, angles 86 to 95°]", "Te": "6 Sc (4 at 2.96 and 2 at 2.97 Å) [TeSc₆ octahedron, angles 85 to 95°]"}, "shortest_distances_of_other_pairs_Å": {"Sb–Sb": 3.99}, "lowest_mixture_of_other_formulas": [{"formula": "Sc3As2Te", "space_group": "P6_3/mmc", "share_of_atoms": 0.5, "formation_energy_eV_per_atom": -1.576, "structure_is_by_analogy": true}, {"formula": "ScSb", "space_group": "Fm-3m", "share_of_atoms": 0.333, "formation_energy_eV_per_atom": -1.121, "structure_is_from": "the Materials Project"}, {"formula": "ScAs", "space_group": "Fm-3m", "share_of_atoms": 0.167, "formation_energy_eV_per_atom": -1.593, "structure_is_from": "the Materials Project"}], "energy_above_that_mixture_meV_per_atom": 21}, "notes_on_the_results": {"notes": ["Through its 3 As, Sc1 shares edges with 3 Sc, and corners with 9 Sc (Sc–As–Sc 92 to 180°). Through its 3 As and 1 Te, Sc2 shares edges with 5 Sc, and corners with 10 Sc (Sc–As/Te–Sc 92 to 180°). Through its 3 As and 2 Te, Sc3 shares edges with 8 Sc, and corners with 9 Sc (Sc–As/Te–Sc 93 to 180°). That count leaves out Sb.", "The formation energy is relative to hcp Sc (ferromagnetic in r²SCAN, unlike the real metal; the moments lower that metal by about 40 meV per Sc atom), rhombohedral Sb, black As (not its usual form) and trigonal Te.", "No lower state came from starting with parallel spins."]}, "run_times": {"relaxation_and_ground_state": ["The learned potential PET-MAD, first guess at the structure, which DFT may not use (12 atoms): 13 s on 4 vCPUs (Intel Xeon).", "r²SCAN single point, 2 runs (12 atoms): 15 s (135 k-points, light settings) and 18 s (36 k-points, spin-polarised) on 4 vCPUs (AMD EPYC).", "r²SCAN single point, 3 runs (12 atoms): from 10 s (135 k-points, spin-polarised, light settings) to 14 s (405 k-points) on 16 vCPUs (AMD EPYC), summing to 35 s.", "r²SCAN relaxation (12 atoms, 135 k-points, 5 steps): 14 s on 16 vCPUs (AMD EPYC).", "r²SCAN single point with band energies (12 atoms, 200 k-points, bands at 239 k-points): 12 s on 16 vCPUs (AMD EPYC).", "r²SCAN single point with density of states (12 atoms, 80 k-points, 640-point k-mesh for the density of states): 16 s on 16 vCPUs (AMD EPYC).", "r²SCAN+SOC single point with density of states (12 atoms, 80 k-points, 640-point k-mesh for the density of states): 46 s on 16 vCPUs (AMD EPYC).", "Together these used 36 vCPU-minutes."]}}